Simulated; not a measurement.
{"formula": "Ca3NiPt8", "space_group": "R-3m", "property": "relaxed structure and formation energy", "method": {"name": "r²SCAN", "program": "our DFT code", "known_error": "On alloys and other crystals with few anions or none in our tests, it missed measured formation enthalpies by 0.05 eV per atom and volumes by 1.5% on average. Its competing phases and elements may have used any of our builds. Put on one zero, their energies agreed within 0.13 meV per atom in nine of ten, but about one magnetic run in fifty ended in another state."}, "notes": ["A learned potential took the relaxation's first steps, and DFT finished it. No distortion of lower symmetry was looked for, except any that an order of spins or orbitals brings, so the crystal may be unstable against one.", "The values with spin–orbit coupling rest on a further run, with no atom moved. All the others leave it out. In our tests on six compounds, our DFT code and VASP differed by 0.01 eV per atom on average in the coupling's effect on the formation energy.", "The hull is built from a list of measured and predicted phases of these elements, in the same method. Most of those were relaxed by a learned potential and then loosely by DFT, which in a few left the potential's cell as it was.", "In our tests the cohesive energies of 22 transition metals missed by 0.4 eV per atom on average, and a compound carries its elements' errors in proportion.", "The states at the Fermi level are averaged over about 0.1 eV.", "A label such as Ca1 counts that element's sites, in the structure's order.", "The formation energy is relative to fcc Ca, ferromagnetic fcc Ni and fcc Pt.", "Our list of phases has no other structure of this formula, so none was compared."], "structure": {"cell": {"a": 5.374, "c": 25.694}, "sites": [["Ca", "3a", 0, 0, 0], ["Ca", "6c", 0, 0, 0.1412], ["Ni", "3b", 0, 0, 0.5], ["Pt", "6c", 0, 0, 0.3321], ["Pt", "18h", 0.1664, 0.8336, 0.2461]], "relaxed_in": "r²SCAN", "before_relaxation": {"source": "a calculated one from the Open Quantum Materials Database", "space_group": "R-3m", "cell": {"a": 5.411, "c": 26.008}, "sites": [["Ca", "3a", 0, 0, 0], ["Ca", "6c", 0, 0, 0.1413], ["Ni", "3b", 0, 0, 0.5], ["Pt", "6c", 0, 0, 0.3321], ["Pt", "18h", 0.1663, 0.8337, 0.246]]}}, "values": {"formation_energy_eV_per_atom": -0.756, "energy_above_hull_meV_per_atom": 53, "cohesive_energy_eV_per_atom": 5.45, "band_gap_eV": 0.0, "states_at_fermi_level_per_eV_per_atom": 0.56, "unenhanced_sommerfeld_coefficient_mJ_per_K2_per_mol_of_atoms": 1.31, "density_g_per_cm3": 13.49, "volume_Å3_per_atom": 17.85, "magnetic_order": "none", "list_of_orders": [{"order": "spins opposed in all of the Ni–Ni pairs at 9.12 Å (0.3 μB on Ni)", "energy_meV_per_magnetic_atom": -1.0}, {"order": "no moments", "energy_meV_per_magnetic_atom": 0}], "formation_energy_with_spin_orbit_eV_per_atom": -0.733, "band_gap_with_spin_orbit_eV": 0.0, "states_at_fermi_level_with_spin_orbit_per_eV_per_atom": 0.57, "dimensions_of_bonding": 3, "is_polar": false, "nearest_neighbours_Å": {"Ni–Pt": 2.57, "Pt–Pt": 2.68, "Ca–Pt": 3.02}, "neighbours": {"Ca1": "18 Pt (6 at 3.10 and 12 at 3.50 Å) and 2 Ca at 3.63 Å", "Ca2": "9 Pt (6 at 3.02 and 3 at 3.11 Å), 3 Ni at 3.17 Å and 4 Ca (3 at 3.37 and 1 at 3.63 Å)", "Ni": "6 Pt at 2.57 Å and 6 Ca at 3.17 Å [icosahedron]", "Pt1": "9 Pt (3 at 2.70, 3 at 2.75 and 3 at 3.10 Å) and 3 Ca at 3.10 Å", "Pt2": "1 Ni at 2.57 Å, 6 Pt at 2.68 to 2.75 Å and 5 Ca (2 at 3.02, 1 at 3.11 and 2 at 3.50 Å) [icosahedron]"}, "lowest_mixture_of_other_formulas": [{"formula": "CaPt3", "space_group": "R-3m", "share_of_atoms": 0.556, "formation_energy_eV_per_atom": -0.824, "structure_is_by_analogy": true}, {"formula": "CaPt2", "space_group": "Fd-3m", "share_of_atoms": 0.333, "formation_energy_eV_per_atom": -1.024, "structure_is_from": "the Materials Project"}, {"formula": "Ni3Pt", "space_group": "Pm-3m", "share_of_atoms": 0.111, "formation_energy_eV_per_atom": -0.09, "structure_is_from": "the Materials Project"}], "energy_above_that_mixture_meV_per_atom": 53}, "notes_on_the_results": {"notes": ["This is the lowest state found from six collinear starts. The list's distances and energies, per Ni, are from rougher runs with fewer k-points, on the structure relaxed from parallel spins. With the two compared states relaxed and with the full k-points, none of them keeps its moments."]}, "run_times": {"relaxation_and_ground_state": ["The learned potential PET-OMat, first guess at the structure, which DFT may not use (12 atoms): 11 s on 4 vCPUs (Intel Xeon).", "Our DFT code, r²SCAN single point, 8 runs (12 atoms): from 9 s (196 k-points, light settings) to 28 s (196 k-points, spin-polarised, light settings) on 4 vCPUs (AMD EPYC), summing to 2.3 min.", "Our DFT code, r²SCAN single point, 5 runs (24 atoms, spin-polarised): from 20 s (98 k-points, light settings) to 1.9 min (256 k-points) on 16 vCPUs (AMD EPYC), summing to 4.8 min.", "Our DFT code, r²SCAN relaxation, 4 runs: from 10 s (12 atoms, 196 k-points, 5 steps) to 21 s (24 atoms, 256 k-points, 3 steps) on 16 vCPUs (AMD EPYC), summing to 54 s.", "Our DFT code, r²SCAN single point with band energies (12 atoms, 242 k-points, bands at 150 k-points): 16 s on 16 vCPUs (AMD EPYC).", "Our DFT code, r²SCAN single point with density of states (12 atoms, 108 k-points, 864-point k-mesh for the density of states): 10 s on 16 vCPUs (AMD EPYC).", "Our DFT code, r²SCAN+SOC single point with density of states (12 atoms, 108 k-points, 864-point k-mesh for the density of states): 29 s on 16 vCPUs (AMD EPYC).", "Together these used 1.9 vCPU-hours."]}}